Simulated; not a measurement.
{"formula": "BiAlSbO6", "space_group": "P-31c", "property": "optical response and colour of a metal", "method": {"name": "r²SCAN", "program": "dft", "known_error": "In our tests on 21 metals, its reflectance near 633 nm missed the measured one by 4 percentage points in the median, but by 19 to 28 in copper, TiN and AuAl₂, and in an earlier test by 38 in VN."}, "notes": ["The spectrum is that of independent particles, without local fields or spin–orbit coupling. The free electrons' damping isn't calculated, but taken as 0.1 eV. The transitions between bands are smeared by 0.1 eV, and their lifetimes, which would smooth peaks and dips, are left out.", "A reflectance is a flat surface's at normal incidence, and the colour is that of its mirror reflection in daylight. They and ε are means over polarisations. The film is free-standing and has that mean ε, and the sunlight is AM1.5G. The sphere is far smaller than the wavelength, and a value for a range is a mean over photon energy. The dip is the lowest clear local minimum from 390 to 750 nm, and its place is only rough.", "The lowest plasmon is taken as the first energy at which ε₁ rises through zero with an ε₂ under 2, or under 5 if that zero is sharp. The strongest peak of energy loss can lie far higher.", "The remaining notes are on the crystal's structure and ground state.", "By the formula's charges, its Bi or Sb has a partly filled s shell, so in the real crystal those ions may split into two valences and open a gap. In our tests BaBiO₃, SrBiO₃ and BiO₂ were metals with one Bi site, but had gaps in lower forms with two."], "structure": {"cell": {"a": 5.117, "c": 9.436}, "sites": [["Bi", "2b", 0, 0, 0], ["Al", "2c", "1/3", "2/3", 0.25], ["Sb", "2d", "2/3", "1/3", 0.25], ["O", "12i", 0.0106, 0.368, 0.1392]], "relaxed_in": "r²SCAN", "starting_structure": "a calculated one from the Alexandria database"}, "values": {"unscreened_plasma_energy_of_free_electrons_eV": 2.69, "least_unscreened_plasma_energy_over_polarisations_eV": 2.42, "polarisation_of_plasmon_and_onset": "along c", "lowest_plasmon_eV": 1.44, "interband_onset_eV": 1.16, "width_of_clear_window_above_plasmon_eV": 0.0, "reflectance_percent": {"450 nm": 22, "550 nm": 19, "633 nm": 12, "650 nm": 12}, "permittivity_at_633_nm": {"ε1": 4.0, "ε2": 1.3}, "dip_in_reflectance": {"wavelength_nm": 740, "reflectance_percent": 9}, "interband_ε2": {"0.5 eV": 0.04, "0.75 eV": 0.01, "1 eV": 0.05, "1.25 eV": 0.83, "1.5 eV": 1.2, "2 eV": 1.2, "3 eV": 2.0, "5 eV": 0.78}, "colour_CIELAB": {"L*": 49, "a*": -10, "b*": -5, "C*": 11}, "sunlight_absorbed_by_an_opaque_piece_percent": 75, "daylight_through_a_10_nm_film_percent": 74, "width_of_hyperbolic_range_eV": 0.03, "absorption_of_a_small_sphere_in_water_um2_per_um3": {"400 to 700 nm": 14, "700 to 1350 nm": 12}, "mean_interband_ε2_from_800_to_2500_nm": 0.4}, "ground_state": {"method": "r²SCAN", "program": "dft", "energy_above_hull_meV_per_atom": 70, "magnetic_order": "none"}, "notes_on_the_results": {"notes": ["The free electrons' plasma energy is 2.69 eV (2.4 across c and 3.2 along c). The plasmon is given for light polarised along c, where the crystal conducts best. With the transitions between bands, the lowest plasmon lies at 1.44 eV, where that polarisation's ε₁ rises through zero and ε₂, with the free electrons' part, is 1.7. By axis, the lowest plasmons are: 1.04 eV across c and 1.44 eV along c.", "Up to 8 eV, the mean ε₂ of the transitions between bands has local peaks of 4.2 at 2.6 eV, 1.9 at 3.7 eV, 1.7 at 4.7 eV and 4.2 at 6.6 eV. For light polarised along c, the ε₂ of the transitions between bands first reaches 1 at 1.16 eV. It is over 1 at the plasmon, so no clear window, in which it would stay under 1, opens there.", "Between 0.5 and 5 eV, a small sphere of it in water absorbs with its most prominent peak at 0.84 eV, where its cross-section for each volume is 63 μm² per μm³ and ε is −3.5 + 0.98i for the polarisation that absorbs most. The sphere's plasmon needs ε₁ near −3.5 and a small ε₂.", "From 1.05 eV to 1.44 eV, ε₁ is negative for one polarisation and positive for another. But to count as hyperbolic it has to be larger in size than ε₂ in both, and no such range is 0.05 eV wide. Within that stretch it comes nearest at 1.11 eV, where ε is 0.79 + 0.61i across c and −1.9 + 1.3i along c."]}, "run_times": {"this_property": ["r²SCAN single point with independent-particle optics (18 atoms, 405 k-points, 69 empty bands): 12 min on 16 vCPUs (AMD EPYC)."]}}